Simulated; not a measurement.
{"guest": "In", "face": "C54-TiSi₂(111)", "about": "In in place of Si, from the face inwards. That bears on whether it gathers at the face of a growing film of TiSi2, or is buried in it. The face was cut from the crystal with a = 4.81, b = 8.27, c = 8.54 Å, with Si outermost.", "method": "Plane-wave PAW DFT in VASP 6.6.1, with its usual datasets at 450 eV. rev-vdW-DF2 made the structures, from the proposals of the learned potential PET-MAD. RPBE, BEEF-vdW and r²SCAN+rVV10 are single points on those, with all lengths scaled to each one's own lattice. The face is an ideal one, in a small cell with no other defect, and energies are electronic unless they say otherwise. The slab is Ti18Si36, 10.6 Å thick with its lowest 15 atoms held, in a cell of 0.68 nm² by 24.4 Å. Its k-mesh is 3×2 shifted for structures and 5×4 shifted for energies, which are extrapolated from a Gaussian smearing of 0.2 eV, and have a dipole correction. The slab's runs have no spin, and each state was tested for a magnet from one start in rev-vdW-DF2. As the clean slab relaxed, an atom moved by 1.07 Å from the ideal cut. Against rev-vdW-DF2's, lengths are +0.7% in RPBE, -0.1% in BEEF-vdW, -0.4% in r²SCAN+rVV10. The guest is counted from InH3 less 3/2 H2, in the gas, and the atom that it replaces from solid Si, which needn't be in equilibrium with this compound.", "search": "One Si atom was replaced in each of 4 of its planes. At each site, PET-MAD relaxed 32 starts up to 1.5 Å off the site, and DFT the lowest one or two that stayed within 2.4 Å of it and left the other atoms on theirs. Any structure in which whole planes of the film had slid was set aside, even if lower, since these values are for the unfaulted film. The guest may be lower between the atoms, on top of the face, or where a neighbour has filled the site, none of which is sought here, and nor is any barrier.", "known_errors": ["Our check against measurements, mostly quoted ones, had only lone atoms in pure metals, with no halogen and only two on a lattice site. It added the interstitials' zero-point energies. For the deepest H's energy against the enthalpy of solution in the bulk, in 14 cases (H), rev-vdW-DF2 was off by a mean 0.11 eV (24% of their mean size), and by 21% in the changes between them, which met our mark. The first figure is 42% in RPBE, 52% in BEEF-vdW and 23% in r²SCAN+rVV10. For the face's state against the deepest, beside the enthalpy of segregation, in 15 cases (C, S, Si and H), rev-vdW-DF2 was off by a mean 0.29 eV (23% of their mean size), and by 56% in the changes between them, which missed our mark. The first figure is 25% in RPBE, 25% in BEEF-vdW and 30% in r²SCAN+rVV10. Those on a lattice site were off by 0.70 eV (50%) and 0.75 eV (79%), against measurements that we had marked beforehand as weak.", "In random samples, the differences between a case's states and tops moved by a mean 0.01 eV (1% of their mean size) and at most 0.10 eV, in 174 cases, with two more k-points each way in rev-vdW-DF2. Lone atoms' formation energies then moved by a mean 0.01 eV (1% of their mean size) and at most 0.14 eV, in 171 cases. The Bader charges' grid wasn't tested.", "Our DFT code, a second code with its own datasets, differed on the energies between states and tops by a mean 0.02 eV (1% of their mean size) and at most 0.14 eV, in 122 cases, and in r²SCAN+rVV10 by a mean 0.02 eV (1% of their mean size) and at most 0.15 eV, in 122 cases. It didn't repeat the formation energies.", "On lattice sites, a larger slab moved those differences in rev-vdW-DF2 by a mean 0.11 eV (13% of their mean size) and at most 0.53 eV, in 18 cases, and the formation energies by a mean 0.09 eV (5% of their mean size) and at most 0.59 eV, in 20 cases.", "Between the atoms, a larger slab moved those differences in rev-vdW-DF2 by a mean 0.08 eV (4% of their mean size) and at most 0.37 eV, in 9 cases, and the formation energies by a mean 0.05 eV (4% of their mean size) and at most 0.20 eV, in 9 cases.", "With three times the starts, on the same potential, 1 of 119 states and 1 of 15 tops were new or over 0.05 eV lower."], "sites": [{"site_under_the_outermost_atoms_Å": 0.0, "the_guest_lies": "in the site", "formation_energy_eV": {"rev-vdW-DF2": -2.08, "RPBE": -1.66, "BEEF-vdW": -2.0, "r²SCAN+rVV10": -1.97, "range": "0.42 eV, 22% of their mean size", "signs": "agree"}, "energy_over_that_at_4.4_Å_eV": {"rev-vdW-DF2": -1.63, "RPBE": -1.7, "BEEF-vdW": -1.86, "r²SCAN+rVV10": -1.54, "range": "0.32 eV, 19% of their mean size", "signs": "agree"}, "in_rev-vdW-DF2": {"move_off_the_site_Å": 0.72, "height_over_the_clean_face's_outermost_atoms_Å": 0.68, "nearest_neighbours_Å": {"Si": [2.83, 2.86], "Ti": [2.87, 3.03, 3.28]}, "bader_charge_e": 0.04, "largest_move_of_a_film_atom_Å": 0.21, "it_and_its_neighbours_Å": "In 0.00 0.00 0.68; Si 0.28 2.46 -0.68; Si 0.20 0.39 -2.15; Ti 1.75 -1.55 -0.99; Ti -2.05 1.49 -0.98; Ti -1.41 -1.60 -1.81"}}, {"site_under_the_outermost_atoms_Å": 0.6, "the_guest_lies": "in the site", "formation_energy_eV": {"rev-vdW-DF2": -1.68, "RPBE": -1.22, "BEEF-vdW": -1.5, "r²SCAN+rVV10": -1.61, "range": "0.46 eV, 31% of their mean size", "signs": "agree"}, "energy_over_that_at_4.4_Å_eV": {"rev-vdW-DF2": -1.23, "RPBE": -1.27, "BEEF-vdW": -1.37, "r²SCAN+rVV10": -1.18, "range": "0.19 eV, 15% of their mean size", "signs": "agree"}, "in_rev-vdW-DF2": {"move_off_the_site_Å": 0.69, "height_over_the_clean_face's_outermost_atoms_Å": 0.06, "nearest_neighbours_Å": {"Si": [2.65], "Ti": [2.69, 2.87, 3.01, 3.17]}, "bader_charge_e": -0.14, "largest_move_of_a_film_atom_Å": 0.24, "it_and_its_neighbours_Å": "In 0.00 0.00 0.06; Si -0.35 -2.63 -0.01; Ti 1.61 1.88 -0.99; Ti -2.39 -1.22 -0.95; Ti -1.53 1.77 -1.82; Ti 2.24 -1.25 -1.79"}}, {"site_under_the_outermost_atoms_Å": 3.1, "the_guest_lies": "in the site", "formation_energy_eV": {"rev-vdW-DF2": -0.59, "RPBE": -0.08, "BEEF-vdW": -0.27, "r²SCAN+rVV10": -0.57, "range": "0.51 eV, 135% of their mean size", "signs": "agree"}, "energy_over_that_at_4.4_Å_eV": {"rev-vdW-DF2": -0.13, "RPBE": -0.13, "BEEF-vdW": -0.14, "r²SCAN+rVV10": -0.13, "range": "0.01 eV, 8% of their mean size", "signs": "agree"}, "in_rev-vdW-DF2": {"move_off_the_site_Å": 0.09, "height_over_the_clean_face's_outermost_atoms_Å": -3.03, "nearest_neighbours_Å": {"Si": [2.66, 2.7, 2.78, 2.83, 2.87, 3.08, 3.1, 3.11], "Ti": [2.7, 2.7, 2.87, 2.88, 2.9]}, "bader_charge_e": -0.13, "largest_move_of_a_film_atom_Å": 0.22, "it_and_its_neighbours_Å": "In 0.00 0.00 -3.03; Si -2.42 -1.03 -3.39; Ti -0.09 -2.08 -4.74; Si 1.69 2.07 -3.39; Ti 0.92 1.18 -0.78; Si -0.70 -0.72 -0.44; Si -1.52 1.95 -4.41; Si 2.27 -1.09 -4.40; Ti 0.79 0.94 -5.62; Ti -2.31 1.03 -1.66; Ti 1.55 -2.01 -1.63; Si 3.00 0.04 -2.33; Si -0.81 -2.92 -2.37; Si -0.64 2.96 -2.31"}}, {"site_under_the_outermost_atoms_Å": 4.4, "the_guest_lies": "in the site", "formation_energy_eV": {"rev-vdW-DF2": -0.45, "RPBE": 0.04, "BEEF-vdW": -0.14, "r²SCAN+rVV10": -0.44, "range": "0.49 eV, 183% of their mean size", "signs": "differ"}, "in_rev-vdW-DF2": {"move_off_the_site_Å": 0.08, "height_over_the_clean_face's_outermost_atoms_Å": -4.31, "nearest_neighbours_Å": {"Si": [2.59, 2.65, 2.81, 2.83, 2.88, 3.1], "Ti": [2.66, 2.7, 2.84, 2.87, 2.97]}, "bader_charge_e": -0.16, "largest_move_of_a_film_atom_Å": 0.2, "it_and_its_neighbours_Å": "In 0.00 0.00 -4.31; Si 0.87 1.20 -2.18; Si -0.05 -2.03 -6.02; Ti -2.45 -0.96 -4.69; Ti 1.62 2.13 -4.66; Si 1.54 -1.95 -3.01; Si -2.29 1.10 -3.08; Ti 2.32 -1.01 -5.60; Ti -1.52 2.05 -5.62; Si 0.79 1.04 -6.88; Ti -0.74 -0.88 -1.58; Si -0.79 -2.85 -3.37"}}], "run_times": ["rev-vdW-DF2 single points on a crystal at several volumes in VASP, 2 runs (2 to 6 atoms): 395 to 784 s each on 16 vCPUs (AMD EPYC).", "RPBE single points on a crystal at several volumes in VASP, 2 runs (2 to 6 atoms): 23 to 281 s each on 16 vCPUs (AMD EPYC).", "BEEF-vdW single points on a crystal at several volumes in VASP, 2 runs (2 to 6 atoms): 395 to 917 s each on 16 vCPUs (AMD EPYC).", "r²SCAN+rVV10 single points on a crystal at several volumes in VASP, 2 runs (2 to 6 atoms): 367 to 1,004 s each on 16 vCPUs (AMD EPYC).", "a search with the learned potential PET-MAD, 5 runs (54 atoms): 38 to 76 s each on 16 vCPUs (AMD EPYC).", "rev-vdW-DF2 relaxation of a slab in VASP, with the learned potential PET-MAD choosing the steps, 6 runs (54 atoms): 446 to 1,410 s each on 16 vCPUs (AMD EPYC, Intel Xeon).", "rev-vdW-DF2 single point on a slab in VASP, with Bader's charges by critic2, 5 runs (54 atoms): 620 to 3,102 s each on 16 vCPUs (AMD EPYC).", "RPBE, BEEF-vdW and r²SCAN+rVV10 single points on a slab in VASP, 5 runs (54 atoms): 1,650 to 8,341 s each on 16 vCPUs (AMD EPYC, Intel Xeon).", "rev-vdW-DF2 test for spin in VASP, 5 runs (54 atoms): 894 to 1,483 s each on 16 vCPUs (AMD EPYC).", "rev-vdW-DF2 relaxation of a molecule, and its single points in four functionals, in VASP, 2 runs (2 to 4 atoms): 132 to 344 s each on 16 vCPUs (AMD EPYC)."]}